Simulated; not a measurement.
{"material": "amorphous SiO₂/largely crystalline HfO₂ with an oxide layer of 75% Zr and 25% Gd", "family": "dipole layers between amorphous silica and largely crystalline hafnia", "design": {"dopant": "Gd", "codopant": "Zr", "share": 75}, "added_cations_1e14_per_cm2": {"Gd": 1.81, "Zr": 5.44}, "method": "Learned potentials made this structure. NEP89 quenched the two films, and PET-MAD relaxed them, and then, with every mass set to 25 u, melted the middle of the stack at 5000 K, held it at 3200 K for 4.5 ps, cooled it to 1400 K in 9 ps and then to 100 K, and relaxed it. r²SCAN in VASP at 420 eV (PAW, Γ point, dipole correction) then relaxed it for up to 12 steps, towards 0.12 eV/Å. Atoms tagged 0 stayed where the potentials put them, and those tagged 2 moved as one body. A threshold shift is the vacuum step of a blank, which is the same stack with a layer of HfO₂, less this stack's. The learned potential is poor for open 4f shells, so it melted Y in place of Gd, and only the DFT relaxation tells the two apart. There Gd is trivalent, with its 4f electrons held in the core, so their levels are left out of the gap. Our DFT code has no PAW file of Eu, Gd or Yb with 4f in the core, so VASP calculated these cells. The undoped ones are our DFT code's.", "check_against_measurements": "This method missed its check: for six elements, differences between mean shifts were 0.32 V off, where 0.25 was allowed and predicting no change gives 0.44. That supports a large change's direction, and not its size. The other quantities are unchecked. Measured with Gd alone, in other stacks: about −0.35 V from a cap of unknown dose, though +0.11 V without the gate's silicon overlayer (Caraveo-Frescas et al., Applied Physics Letters, 2012). No measured shift was compared for Zr.", "limits": "There is no silicon channel, gate metal or fixed charge, and the layer was put at the interface by hand. The potentials have no explicit long-range electrostatics. PET-MAD's energies favour large dipoles more than r²SCAN's do, so it probably exaggerates differences between layers. The slab's free faces can set its gap. The melt's height is fixed by an assumed volume for each oxide, which the added thickness mostly repeats.", "note": "This is one small glass. Its step scatters from glass to glass by 0.6 to 1.2 V, depending on the layer, so only the mean of many is a prediction. A state's shares are of its weight inside VASP's PAW spheres, and another division would give other shares.", "zero_of_the_shifts": "The blank only adds HfO₂ to HfO₂, which should shift nothing, yet its vacuum step lies 0.26 ± 0.05 V from that of the stack with no layer, for an unknown cause. So the zero of these shifts is unsure by about that much, and those from the blank were mostly more negative than the measured ones. This layer's mean shift is negative from the blank and positive from the stack with no layer, so the calculation doesn't show which way it moves a threshold.", "threshold_shift_of_all_cells_V": {"mean": -0.094, "standard_error": 0.072, "cells": 128, "mean_from_the_stack_with_no_layer": 0.171}, "r2SCAN": {"vacuum_step_hafnia_less_silica_eV": -1.418, "slab_gap_eV": 4.382, "highest_filled_state_shares": {"O": 0.93, "Si": 0.0, "Hf": 0.06, "Gd": 0.01, "Zr": 0.01}, "lowest_empty_state_shares": {"O": 0.14, "Si": 0.0, "Hf": 0.84, "Gd": 0.0, "Zr": 0.02}, "threshold_shift_V": -0.505, "largest_force_left_eV_per_angstrom": 0.105, "dopants": {"Gd": {"effective_coordination_number": 6.77, "oxygen_bond_angstrom": 2.385, "share_of_its_oxygens_on_Si": 0.31, "share_of_its_oxygens_on_Hf": 0.54}, "Zr": {"effective_coordination_number": 5.83, "oxygen_bond_angstrom": 2.113, "share_of_its_oxygens_on_Si": 0.26, "share_of_its_oxygens_on_Hf": 0.56}}, "Si_O_Si_bridges": 43, "oxygens_on_one_Si": 10, "O_O_bonds": 0}, "structure_from_the_learned_potentials": {"cell_angstrom": [10.5, 10.5, 29.0], "elements": "O O O O O Si O Si O O O O Si O Si O Si O Si O O O O Si O Si Si Si O Si O O O Si O Si Si O Si Si O O Si O O Si O Si O O O O O O O Si Si O O O O Si O O O O O O Si O O Si O O O O Hf O Hf Hf Hf Hf O O O O O O O Hf O O O O O O Hf O Hf Hf O O O O O O Hf O O O O Hf O Hf O O O Hf O Hf O O O O Hf O O O O O Hf Hf Hf O O Hf Hf O O Hf O Hf Hf Hf Gd Zr O O Zr Zr O O O O O Zr O O O O O O O O Gd Zr Zr", "tags": "11101000101010011001111111101001000111111101001000110011101000000100001011211122222121222121112122121111212211212121222222112212221211111211211211111111111111111111111", "positions_angstrom": [[4.239, 1.93, 10.192], [2.454, 7.754, 9.85], [6.944, 8.379, 11.485], [7.817, 4.798, 7.94], [0.057, 4.176, 12.019], [1.522, 1.25, 6.189], [5.402, 3.393, 7.683], [4.64, 0.647, 6.32], [3.564, 1.242, 14.341], [2.52, 8.545, 5.369], [4.116, 4.493, 9.754], [1.077, 5.396, 6.669], [4.431, 0.521, 9.414], [9.558, 6.74, 7.901], [8.636, 4.002, 6.783], [9.79, 0.902, 9.541], [5.898, 9.588, 11.782], [3.071, 0.876, 6.075], [10.462, 2.067, 8.542], [4.766, 9.189, 12.854], [2.275, 6.092, 16.211], [7.524, 6.596, 9.8], [1.972, 3.402, 14.973], [9.978, 5.56, 11.41], [0.62, 1.527, 11.731], [1.506, 8.039, 11.142], [2.432, 1.887, 15.314], [1.106, 8.886, 6.086], [0.549, 5.933, 14.125], [4.436, 5.568, 5.688], [0.708, 10.421, 5.626], [0.678, 3.052, 9.631], [4.964, 9.688, 5.686], [10.241, 6.297, 6.481], [1.336, 2.779, 5.583], [8.155, 10.259, 13.28], [5.276, 5.017, 13.104], [9.219, 10.343, 12.07], [3.953, 3.353, 10.918], [10.338, 0.294, 11.002], [2.326, 7.94, 12.496], [9.499, 5.058, 9.958], [2.011, 4.146, 6.216], [0.747, 9.459, 10.826], [1.316, 8.785, 7.713], [4.153, 4.334, 8.167], [2.466, 3.394, 11.521], [5.995, 3.208, 6.158], [0.04, 7.7, 5.703], [4.352, 5.691, 7.308], [0.434, 6.819, 11.208], [0.527, 8.425, 14.556], [7.597, 3.036, 6.052], [9.241, 5.176, 5.814], [3.022, 10.235, 9.247], [0.937, 3.032, 11.223], [7.25, 6.814, 11.387], [9.753, 3.099, 7.524], [8.064, 8.724, 13.947], [5.626, 4.54, 5.293], [3.855, 8.33, 7.608], [4.02, 8.399, 5.978], [4.667, 7.1, 5.242], [5.421, 1.825, 5.554], [1.115, 1.322, 7.734], [5.397, 10.117, 10.344], [2.792, 3.655, 7.569], [5.012, 0.698, 7.904], [2.661, 8.774, 8.63], [3.067, 4.83, 5.174], [4.91, 3.737, 12.15], [8.626, 5.834, 8.869], [4.055, 0.135, 18.169], [5.763, 5.848, 16.536], [2.29, 2.048, 23.825], [4.427, 2.51, 19.084], [4.11, 9.34, 19.694], [5.844, 8.218, 19.952], [7.54, 8.446, 23.398], [2.289, 5.86, 22.303], [0.54, 8.447, 23.401], [0.54, 3.196, 23.4], [7.54, 6.973, 22.01], [9.343, 3.095, 19.865], [0.539, 9.698, 21.816], [8.375, 0.548, 14.656], [0.541, 1.724, 22.01], [5.791, 7.301, 23.824], [0.54, 4.447, 21.818], [5.835, 6.766, 18.341], [9.288, 9.74, 23.772], [3.74, 5.146, 18.073], [2.203, 5.632, 20.071], [5.832, 10.183, 15.871], [9.289, 2.048, 23.824], [5.834, 0.273, 20.155], [4.041, 8.446, 23.401], [7.539, 1.723, 22.01], [5.611, 1.492, 17.825], [5.789, 5.859, 22.302], [8.845, 5.579, 15.468], [0.614, 2.693, 18.062], [5.778, 5.345, 19.987], [9.512, 0.101, 16.956], [2.29, 7.299, 23.826], [9.28, 0.361, 19.985], [5.789, 0.61, 22.3], [9.29, 7.299, 23.826], [9.197, 8.085, 16.277], [4.092, 7.773, 18.147], [4.038, 4.446, 21.819], [0.645, 9.437, 19.67], [7.539, 9.697, 21.814], [2.321, 6.755, 18.255], [4.038, 9.696, 21.817], [7.156, 2.674, 18.755], [2.287, 9.741, 23.774], [2.289, 0.611, 22.301], [0.54, 6.974, 22.011], [9.29, 0.611, 22.299], [5.79, 2.05, 23.825], [5.789, 4.491, 23.776], [7.322, 0.297, 17.951], [7.355, 8.129, 17.96], [7.54, 3.195, 23.401], [4.04, 1.724, 22.011], [1.259, 10.5, 18.068], [4.039, 6.972, 22.014], [7.538, 4.446, 21.817], [2.287, 4.49, 23.777], [7.709, 4.316, 19.75], [9.29, 5.86, 22.302], [7.46, 9.546, 19.67], [5.771, 2.981, 16.483], [6.253, 4.495, 14.28], [2.434, 1.585, 18.59], [3.865, 4.224, 19.799], [9.289, 4.489, 23.774], [2.292, 8.274, 19.831], [4.325, 9.961, 14.614], [5.79, 9.741, 23.774], [0.496, 4.206, 19.639], [9.28, 7.031, 18.169], [4.04, 3.195, 23.402], [3.986, 4.488, 15.944], [0.639, 9.599, 16.259], [3.962, 5.666, 13.877], [1.25, 0.81, 15.443], [7.827, 9.726, 16.135], [7.22, 4.423, 16.099], [8.852, 3.175, 16.647], [9.32, 5.648, 20.145], [2.951, 8.778, 15.363], [3.203, 2.198, 16.753], [2.174, 3.087, 19.997], [2.248, 7.079, 14.316], [7.751, 5.507, 18.092], [9.321, 8.337, 19.657], [0.327, 5.488, 18.004], [8.66, 6.277, 12.212], [0.691, 8.049, 17.857], [6.757, 0.217, 12.581], [6.036, 6.043, 12.087], [2.328, 0.328, 20.248], [0.261, 4.409, 15.965], [9.093, 1.801, 18.2], [9.437, 7.174, 14.38]]}, "structure_after_r2SCAN": {"cell_angstrom": [10.5, 10.5, 29.0], "elements": "O O O O O Si O Si O O O O Si O Si O Si O Si O O O O Si O Si Si Si O Si O O O Si O Si Si O Si Si O O Si O O Si O Si O O O O O O O Si Si O O O O Si O O O O O O Si O O Si O O O O Hf O Hf Hf Hf Hf O O O O O O O Hf O O O O O O Hf O Hf Hf O O O O O O Hf O O O O Hf O Hf O O O Hf O Hf O O O O Hf O O O O O Hf Hf Hf O O Hf Hf O O Hf O Hf Hf Hf Gd Zr O O Zr Zr O O O O O Zr O O O O O O O O Gd Zr Zr", "tags": "11101000101010011001111111101001000111111101001000110011101000000100001011211122222121222121112122121111212211212121222222112212221211111211211211111111111111111111111", "positions_angstrom": [[4.241, 1.932, 10.183], [2.464, 7.733, 9.826], [6.982, 8.406, 11.479], [7.817, 4.798, 7.94], [0.046, 4.165, 12.014], [1.522, 1.25, 6.189], [5.402, 3.393, 7.683], [4.64, 0.647, 6.32], [3.839, 1.366, 14.311], [2.52, 8.545, 5.369], [4.101, 4.499, 9.75], [1.077, 5.396, 6.669], [4.432, 0.521, 9.416], [9.558, 6.74, 7.901], [8.636, 4.002, 6.783], [9.765, 0.914, 9.511], [5.913, 9.589, 11.786], [3.071, 0.876, 6.075], [10.462, 2.067, 8.542], [4.803, 9.156, 12.875], [2.53, 6.265, 16.12], [7.55, 6.643, 9.764], [2.182, 3.573, 14.704], [10.002, 5.555, 11.384], [0.633, 1.503, 11.699], [1.508, 8.052, 11.1], [2.64, 2.088, 15.135], [1.106, 8.886, 6.086], [0.729, 6.043, 14.078], [4.436, 5.568, 5.688], [0.708, 10.421, 5.626], [0.679, 3.053, 9.63], [4.964, 9.688, 5.686], [10.241, 6.297, 6.481], [1.336, 2.779, 5.583], [8.191, 10.318, 13.246], [5.29, 5.063, 13.013], [9.178, 10.38, 11.981], [3.944, 3.352, 10.903], [10.33, 0.293, 10.95], [2.351, 8.066, 12.432], [9.505, 5.05, 9.944], [2.011, 4.146, 6.216], [0.704, 9.439, 10.759], [1.316, 8.785, 7.713], [4.153, 4.334, 8.167], [2.464, 3.383, 11.513], [5.995, 3.208, 6.158], [0.04, 7.7, 5.703], [4.352, 5.691, 7.308], [0.486, 6.794, 11.212], [0.584, 8.519, 14.515], [7.597, 3.036, 6.052], [9.241, 5.176, 5.814], [3.022, 10.233, 9.252], [0.937, 3.021, 11.223], [7.295, 6.851, 11.348], [9.753, 3.099, 7.524], [8.167, 8.782, 13.903], [5.626, 4.54, 5.293], [3.855, 8.33, 7.608], [4.02, 8.399, 5.978], [4.667, 7.1, 5.242], [5.421, 1.825, 5.554], [1.115, 1.322, 7.734], [5.396, 10.122, 10.355], [2.792, 3.655, 7.569], [5.012, 0.698, 7.904], [2.661, 8.774, 8.63], [3.067, 4.83, 5.174], [4.91, 3.756, 12.114], [8.626, 5.834, 8.869], [4.241, 0.326, 17.962], [6.011, 6.039, 16.356], [2.502, 2.2, 23.613], [4.613, 2.684, 18.935], [4.277, 9.516, 19.495], [5.984, 8.375, 19.799], [7.752, 8.598, 23.186], [2.5, 6.011, 22.091], [0.751, 8.599, 23.189], [0.752, 3.347, 23.188], [7.752, 7.125, 21.798], [9.56, 3.252, 19.685], [0.751, 9.849, 21.604], [8.475, 0.621, 14.592], [0.752, 1.876, 21.799], [6.002, 7.453, 23.612], [0.752, 4.599, 21.606], [5.956, 6.879, 18.173], [9.499, 9.892, 23.56], [4.096, 5.444, 17.962], [2.401, 5.79, 19.862], [6.037, 10.086, 15.792], [9.5, 2.2, 23.612], [6.023, 0.439, 19.929], [4.252, 8.598, 23.19], [7.75, 1.875, 21.798], [5.87, 1.6, 17.822], [6.0, 6.011, 22.09], [8.949, 5.409, 15.042], [0.796, 2.821, 17.892], [6.007, 5.49, 19.83], [9.733, 0.046, 16.818], [2.501, 7.451, 23.615], [9.543, 0.512, 19.82], [6.0, 0.762, 22.088], [9.501, 7.451, 23.614], [9.179, 7.847, 16.161], [4.282, 7.997, 17.957], [4.249, 4.597, 21.607], [0.812, 9.605, 19.467], [7.751, 9.848, 21.603], [2.526, 6.957, 18.094], [4.249, 9.848, 21.605], [7.381, 2.734, 18.714], [2.499, 9.893, 23.563], [2.5, 0.762, 22.089], [0.751, 7.126, 21.8], [9.501, 0.763, 22.087], [6.001, 2.202, 23.613], [6.0, 4.643, 23.565], [7.563, 0.378, 17.818], [7.538, 8.221, 17.903], [7.751, 3.347, 23.189], [4.251, 1.875, 21.8], [1.482, 10.68, 17.898], [4.251, 7.124, 21.802], [7.749, 4.598, 21.606], [2.498, 4.642, 23.566], [7.916, 4.433, 19.565], [9.501, 6.012, 22.09], [7.635, 9.615, 19.5], [5.97, 3.07, 16.468], [6.168, 4.507, 14.247], [2.642, 1.763, 18.416], [4.067, 4.402, 19.619], [9.5, 4.641, 23.562], [2.48, 8.452, 19.638], [4.506, 10.058, 14.596], [6.002, 9.893, 23.562], [0.694, 4.345, 19.438], [9.479, 7.114, 18.086], [4.251, 3.347, 23.19], [4.199, 4.639, 15.808], [0.976, 9.794, 16.061], [4.017, 5.821, 13.732], [1.421, 1.041, 15.246], [8.03, 9.688, 16.047], [7.38, 4.5, 15.97], [8.994, 3.219, 16.55], [9.516, 5.802, 19.944], [3.007, 9.005, 15.324], [3.292, 2.478, 16.609], [2.379, 3.272, 19.787], [2.368, 7.205, 14.243], [7.955, 5.579, 17.894], [9.51, 8.501, 19.519], [0.509, 5.608, 17.809], [8.703, 6.321, 12.152], [0.842, 8.198, 17.705], [6.742, 0.23, 12.607], [6.102, 6.029, 11.998], [2.551, 0.49, 20.055], [0.392, 4.4, 15.803], [9.312, 1.865, 18.069], [9.527, 7.196, 14.276]]}, "run_times": ["melt and quench of 2 cells with the learned potential PET-MAD, 64 runs (167 atoms): 2,199 to 8,080 s each on 4 vCPUs (AMD EPYC, Intel Xeon).", "r²SCAN relaxation in VASP, 128 runs (167 atoms): 835 to 5,429 s each on 16 vCPUs (AMD EPYC, Intel Xeon).", "HSE06 single point in VASP, 4 runs (167 atoms): 1,705 to 3,071 s each on 16 vCPUs (AMD EPYC, Intel Xeon)."]}